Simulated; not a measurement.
{"formula": "C3H7Br2NO2Pb", "space_group": "P2_1/c", "property": "refractive index and optical absorption", "method": {"name": "r²SCAN with spin–orbit coupling, by independent particles, with the shift that would give HSE06's gap without the coupling, and without excitons, local fields or phonons", "program": "dft", "known_error": "In our tests it missed 15 measured gaps of compounds of Tl, Pb or Bi by 0.4 eV on average, mostly too low, and eight refractive indices were 4% too high."}, "notes": ["Each transition is smeared by 0.1 eV, which limits how well an onset is placed.", "Local fields, which are strong in a molecule or a molecular ion, would lower the index most along its bonds, and can halve the birefringence, though they hardly changed a carbonate's.", "In our tests on five halides of Tl or Pb, HSE06's gap with the coupling was 0.4 to 1.0 eV narrower than the measured one.", "The remaining notes are on the crystal's structure and ground state.", "The gap in r²SCAN+rVV10 is typically 20 to 30% too narrow, by our tests.", "With spin–orbit coupling a gap in r²SCAN+rVV10 is usually too narrow, so it needn't be nearer the real one than the gap without."], "structure": {"cell": {"a": 5.984, "b": 16.506, "c": 8.263, "beta": 100.39}, "sites": [["N", "4e", 0.1278, 0.1001, 0.3018], ["H", "4e", 0.0098, 0.7027, 0.1056], ["H", "4e", 0.0842, 0.0531, 0.2202], ["H", "4e", 0.1368, 0.5818, 0.9639], ["H", "4e", 0.1613, 0.6678, 0.2969], ["H", "4e", 0.2099, 0.076, 0.4136], ["H", "4e", 0.2386, 0.1369, 0.2532], ["H", "4e", 0.3632, 0.642, 0.0606], ["Pb", "4e", 0.4614, 0.1166, 0.8798], ["C", "4e", 0.0746, 0.649, 0.1755], ["C", "4e", 0.2283, 0.601, 0.084], ["C", "4e", 0.3394, 0.529, 0.1788], ["O", "4e", 0.335, 0.0394, 0.6093], ["O", "4e", 0.4346, 0.5383, 0.3275], ["Br", "4e", 0.0429, 0.5981, 0.6255], ["Br", "4e", 0.3917, 0.2477, 0.6317]], "relaxed_in": "r²SCAN+rVV10", "starting_structure": "a measured one from the Crystallography Open Database"}, "values": {"refractive_index_at_long_wavelengths": 1.98, "electronic_permittivity": 3.9, "refractive_index_at_589_nm": 2.11, "refractive_index_at_589_nm_by_polarisation": {"perpendicular to the ab plane": 1.97, "along b": 2.01, "along a": 2.32}, "birefringence_at_long_wavelengths": 0.194, "birefringence_at_589_nm": 0.353, "abbe_number": null, "onset_of_direct_absorption_at_1_per_μm_eV": 2.68, "onset_above_band_gap_eV": 0.0, "onset_of_direct_absorption_at_10_per_μm_eV": 3.07, "direct_absorption_at_589_nm_per_μm": 0, "efficiency_of_an_ideal_solar_cell_0.5_μm_thick_by_direct_absorption_percent": 9.2}, "ground_state": {"method": "r²SCAN+rVV10", "program": "dft", "energy_above_hull_meV_per_atom": 86, "magnetic_order": "none"}, "notes_on_the_results": {"notes": ["Every transition is moved up by 0.42 eV, which without the coupling would make the least direct gap 3.22 eV, as in HSE06. The coupling narrows r²SCAN's least direct gap by 0.55 eV, to 2.26 eV, which the shift makes 2.68 eV. It narrows r²SCAN's band gap by 0.55 eV, and the same change turns the 3.22 eV in HSE06 into 2.68 eV.", "The polarisations' onsets lie close together: their spread, from where one reaches 1 per μm to where all do, is 0.04 eV.", "Up to 10 eV, the mean ε₂, smoothed by 0.1 eV, has 5 peaks, of which the lowest in energy and the most prominent are 1.7 at 3.2 eV, 2.9 at 4.7 eV, 2.8 at 7.2 eV and 3.2 at 9.3 eV.", "The mean index rises by 0.2057 from 656 to 486 nm, for an Abbe number of 5.4, which doesn't count, since the crystal absorbs at or near those wavelengths.", "Sunlight (AM1.5G) offers 4.2 mA/cm² above the band gap of 2.68 eV, of which a film 500 nm thick on a mirror, with no reflection at its front, absorbs 4.2. With only the radiative loss of a perfect absorber with that gap, a film's efficiency would be 9.2%.", "Without the coupling, by the same functional and shift, absorption would reach 1 per μm at 3.22 eV, which is at its band gap of 3.22 eV; the spread between polarisations would be 0.90 eV; the index at 589 nm would be 2.01; the Abbe number would be 14.3; a film's efficiency would be 2.7%."]}, "run_times": {"this_property": ["r²SCAN single point, 2 runs (64 atoms): 12 s (12 k-points) and 15 s (56 k-points) on 16 vCPUs (AMD EPYC).", "r²SCAN single point with band energies, 2 runs (64 atoms, 12 k-points): 11 s (bands at 5 k-points) and 26 s (bands at 45 k-points) on 16 vCPUs (AMD EPYC).", "HSE06 single point with band energies (64 atoms, 12 k-points, bands at 3 k-points): 34 s on 32 vCPUs (AMD EPYC).", "r²SCAN+SOC single point with band energies (64 atoms, 12 k-points, with a search for the band edges over many further k-points): 43 s on 16 vCPUs (AMD EPYC).", "r²SCAN+SOC single point with independent-particle optics (64 atoms, 20 k-points, 160-point k-mesh for the optics, 612 bands): 11 min on 16 vCPUs (AMD EPYC).", "r²SCAN single point with independent-particle optics, 2 runs (64 atoms, 20 k-points, 306 bands): 58 s (k·p interpolation between the k-points) and 1.8 min (160-point k-mesh for the optics) on 16 vCPUs (AMD EPYC).", "Together these used 4.5 vCPU-hours."]}}